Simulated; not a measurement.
{"formula": "Ba2Fe2Ge2N", "space_group": "C2/m", "property": "electric field gradients and quadrupole couplings", "method": {"name": "r²SCAN", "program": "dft", "known_error": "In our tests on 74 crystals, none a known magnet or with a U, 83 quadrupole couplings lay typically 10% from the measured ones, but small ones can be far off, and in four salts with nearly degenerate d orbitals Fe's Mössbauer splittings were mostly 1.6 to 3 times too large."}, "notes": ["The gradients are for atoms at rest. Vzz is the tensor's principal value of largest size. A coupling is the size of eQVzz/h, for the isotope's tabulated quadrupole moment Q (Stone, IAEA, INDC(NDS)-0833, 2021).", "The gradients are those of the magnetic state, whose order, uneven filling of the orbitals or slight distortion can give a site a gradient or an asymmetry that the structure's symmetry forbids. Where it makes a site's atoms differ, the largest is given. An NQR line leaves out the hyperfine field of that order, which would split it.", "The remaining notes are on the crystal's structure and ground state.", "r²SCAN can give a metal moments that are too large, or that the real one lacks, and can choose the wrong order."], "caution": "Some of these results are doubtful; see the notes after them.", "structure": {"cell": {"a": 11.762, "b": 4.239, "c": 7.626, "beta": 124.5}, "sites": [["Ba", "4i", 0.4481, 0, 0.6988], ["Fe", "4i", 0.1741, 0, 0.0688], ["Ge", "4i", 0.202, 0, 0.7776], ["N", "2a", 0, 0, 0]], "relaxed_in": "r²SCAN", "starting_structure": "a guess, made by putting other elements into a structure that a learned potential had relaxed, and scaling its cell"}, "values": {"sites": {"Ba": {"Vzz_1e21_V_per_m2": 3.09, "asymmetry": 0.51, "isotope": "137Ba", "quadrupole_coupling_size_MHz": 17.7, "highest_NQR_line_MHz": 9.2}, "Fe": {"Vzz_1e21_V_per_m2": -4.22, "asymmetry": 0.27}, "Ge": {"Vzz_1e21_V_per_m2": 5.7, "asymmetry": 0.61, "isotope": "73Ge", "quadrupole_coupling_size_MHz": 27.0, "highest_NQR_line_MHz": 4.36}, "N": {"Vzz_1e21_V_per_m2": -1.75, "asymmetry": 0.22, "Vzz_axis": "towards a neighbouring Fe", "isotope": "14N", "quadrupole_coupling_size_MHz": 0.864, "highest_NQR_line_MHz": 0.696}}}, "ground_state": {"method": "r²SCAN", "program": "dft", "energy_above_hull_meV_per_atom": 7, "magnetic_order": "antiferromagnetic"}, "notes_on_the_results": {"notes": ["By Löwdin's projections, N's p orbital along the axis of Vzz holds 1.41 electrons, and the two across it 1.39 each on average. These counts move charge from anions to cations, so they compare only between sites with like neighbours, and to about 0.03 electron. In our tests an imbalance of under 0.2 electron followed the gradient poorly.", "At Ba, Fe and Ge, a coarser mesh of k-points may change the gradient by up to a quarter, or by 0.04 × 10²¹ V/m² where it is small."]}, "run_times": {"this_property": ["r²SCAN single point with electric field gradients, 2 runs (14 atoms, spin-polarised): 61 s (400 k-points) and 85 s (735 k-points) on 16 vCPUs (AMD EPYC).", "r²SCAN single point (14 atoms, 320 k-points, spin-polarised): 48 s on 16 vCPUs (AMD EPYC).", "Together these used 52 vCPU-minutes."]}}